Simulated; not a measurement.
{"material": "amorphous Si₆₁Al₃₉ oxynitride with 31% N", "family": "silicate glasses and oxynitrides", "design": {"base": "Si", "second": "Al", "second_percent": 39, "third": null, "third_percent": 0, "fourth": null, "fourth_percent": 0, "nitrogen": 31}, "nominal_atomic_percent": {"Al": 15.22, "N": 18.9, "O": 42.08, "Si": 23.8}, "method": "One cell of this glass, which learned potentials quenched from the melt and DFT then relaxed. One cell's values scatter about the glass's. Springs kept the hot anions from pairing. So fast a quench leaves more disorder than a real glass has, and the composition may really crystallise or unmix. VASP then calculated the cells in r²SCAN+rVV10 at one k-point, without spin. A cell counts as relaxed if no force is over 0.15 eV/Å. A learned potential proposes how the ions follow a strain or a field, and directions in which it slides are pinned. That can leave one cell's modulus a fifth too high. The moduli are Voigt's averages, an upper bound. Neighbours are counted within 1.32 times the cation's usual distance to its three nearest anions, and their means are over the cations. The mean bond length averages each kind of bond's median. The formation energy is from the elements' crystals and molecules, whose runs had their own cutoff and k-meshes, with no correction. The electrons' responses are plain r²SCAN's. The spectrum is of independent electrons on a finer mesh, with the empty bands raised by HSE06's shift. Tauc's line is fitted where α is 30,000 to 200,000 per cm, and no gap is given where it ends well below the cells' lowest transitions. The index is at 633 nm, from ε∞ in a finite field, with that spectrum's dispersion.", "check_against_measurements": {"summary": "Against measurements on dense films and bulk glasses of oxides and oxynitrides, this method's mean error, and its root-mean-square error in a change, were: density 1% low and 5% (45 cases); Young's modulus 18% low and 21% (29 cases); index 1% high and 3% (34 cases); dielectric constant κ 3% low and 37% (76 cases); Tauc gap 13% low and 23% (31 cases, and 1 with no value). Over amorphous materials of all sorts, they were 1% high and 2% for 50 bond lengths, and 1% high and 13% for 53 coordination numbers. No formation energy or thermal conductivity was compared.", "properties": {"density": {"bar": "met", "least_change_taken_as_resolved": "12%"}, "Young's modulus": {"bar": "missed, with an error in a change of 21% (23% among films), against a bar of 11% and 64% for predicting no change", "least_change_taken_as_resolved": "26%"}, "refractive index": {"bar": "missed, with an error in a change of 4.1% among films, against a bar of 3.5% and 19% for predicting no change", "least_change_taken_as_resolved": "7%"}, "dielectric constant κ": {"bar": "missed, with an error in a change of 37% (45% among films), against a bar of 15% and 90% for predicting no change", "least_change_taken_as_resolved": "57%"}, "Tauc gap": {"bar": "missed, with an error in a change of 23%, against a bar of 9% and 39% for predicting no change", "least_change_taken_as_resolved": "26%"}, "mean bond length": {"bar": "missed, with an error in a change of 2.7% among films, against a bar of 2% and 22% for predicting no change", "least_change_taken_as_resolved": "4%"}, "mean coordination number": {"bar": "missed, with an error in a change of 13% (15% among films), against a bar of 10% and 69% for predicting no change", "least_change_taken_as_resolved": "17%"}}}, "atoms_in_the_cell": {"Al": 15, "N": 19, "O": 42, "Si": 24}, "density_g_per_cm3": 2.974, "youngs_modulus_gpa": 166.656, "mean_coordination": 4.231, "mean_bond_length_angstrom": 1.744, "formation_energy_ev_per_atom": -2.362, "bulk_modulus_gpa": 111.249, "shear_modulus_gpa": 66.645, "failures": [], "structure_from_the_learned_potential": {"cubic_cell_side_angstrom": 10.417, "positions_angstrom": {"Al": [[7.92, 3.435, 3.864], [2.083, 8.291, 8.619], [9.575, 7.599, 9.765], [6.847, 7.429, 9.971], [1.883, 7.931, 0.973], [10.174, 6.925, 6.76], [5.842, 3.923, 8.981], [7.799, 0.08, 9.885], [0.911, 3.705, 6.502], [5.524, 0.481, 3.029], [4.299, 9.62, 9.887], [3.782, 10.251, 7.087], [7.402, 6.124, 7.735], [1.515, 4.958, 8.671], [6.16, 1.755, 6.265]], "N": [[4.703, 8.717, 5.451], [6.412, 6.403, 1.045], [8.486, 6.246, 9.19], [9.371, 9.75, 2.974], [1.516, 10.268, 4.431], [3.897, 10.049, 3.079], [2.336, 3.572, 7.705], [5.911, 6.158, 5.169], [7.4, 8.736, 5.053], [10.211, 10.278, 6.517], [3.17, 7.21, 4.314], [2.393, 9.234, 10.271], [0.082, 8.199, 8.246], [4.212, 3.832, 5.572], [8.044, 7.056, 3.31], [3.369, 6.852, 1.424], [1.534, 3.754, 4.742], [0.084, 4.212, 9.803], [0.558, 7.761, 5.285]], "O": [[5.85, 1.702, 1.907], [0.516, 3.354, 2.125], [8.125, 8.73, 10.048], [3.84, 0.69, 0.59], [7.797, 1.243, 6.298], [0.361, 7.313, 0.501], [3.237, 2.105, 3.513], [6.439, 4.736, 7.273], [5.683, 10.406, 7.052], [0.903, 0.358, 8.97], [6.968, 4.583, 3.008], [5.037, 2.987, 10.192], [3.441, 1.373, 6.264], [1.415, 0.441, 2.139], [1.281, 8.267, 2.736], [4.004, 8.361, 8.48], [5.333, 8.43, 0.293], [8.767, 5.173, 1.206], [5.221, 2.651, 7.591], [6.153, 7.244, 8.301], [2.457, 6.529, 8.857], [8.389, 6.554, 6.256], [4.759, 5.364, 9.199], [0.456, 5.371, 7.174], [6.745, 3.29, 5.235], [8.351, 1.869, 3.294], [5.313, 7.921, 2.942], [2.289, 4.499, 0.707], [9.99, 2.619, 6.782], [3.612, 4.574, 3.048], [7.586, 3.822, 9.51], [3.903, 6.344, 6.86], [3.485, 0.453, 8.72], [2.248, 9.218, 6.918], [5.906, 0.65, 4.745], [8.591, 0.888, 0.777], [9.422, 4.333, 4.146], [8.866, 0.397, 8.453], [1.243, 5.75, 3.04], [1.733, 2.029, 0.107], [7.063, 9.936, 2.601], [6.072, 0.439, 9.933]], "Si": [[4.418, 7.003, 5.526], [3.164, 3.567, 4.261], [0.607, 9.778, 3.055], [5.775, 4.518, 5.762], [5.217, 1.588, 0.428], [0.456, 4.189, 3.516], [8.026, 8.785, 3.423], [4.102, 8.589, 3.808], [5.04, 7.289, 1.453], [2.269, 0.58, 9.943], [6.106, 9.668, 5.647], [2.794, 5.378, 1.937], [1.046, 9.411, 5.788], [3.647, 2.846, 6.975], [8.845, 4.734, 10.009], [7.41, 6.991, 4.933], [8.391, 0.637, 2.318], [1.509, 7.159, 4.003], [10.27, 9.899, 8.174], [9.248, 1.234, 6.851], [2.591, 0.658, 3.331], [4.266, 6.673, 8.426], [1.037, 3.405, 0.55], [7.548, 5.768, 2.112]]}}, "structure_relaxed_by_dft": {"cubic_cell_side_angstrom": 10.404, "positions_angstrom": {"Al": [[7.909, 3.431, 3.872], [2.081, 8.289, 8.601], [9.559, 7.587, 9.752], [6.845, 7.412, 9.954], [1.876, 7.91, 0.966], [10.162, 6.914, 6.743], [5.833, 3.925, 8.971], [7.781, 0.083, 9.869], [0.91, 3.701, 6.495], [5.514, 0.497, 3.03], [4.298, 9.622, 9.879], [3.787, 10.22, 7.095], [7.394, 6.112, 7.72], [1.523, 4.955, 8.658], [6.147, 1.751, 6.266]], "N": [[4.712, 8.701, 5.444], [6.415, 6.391, 1.04], [8.46, 6.24, 9.189], [9.362, 9.735, 2.949], [1.508, 10.265, 4.421], [3.896, 10.03, 3.069], [2.333, 3.567, 7.699], [5.909, 6.149, 5.17], [7.405, 8.726, 5.05], [10.202, 10.275, 6.511], [3.16, 7.208, 4.318], [2.398, 9.218, 10.266], [0.076, 8.18, 8.225], [4.208, 3.817, 5.568], [8.041, 7.041, 3.301], [3.368, 6.846, 1.424], [1.535, 3.746, 4.735], [0.086, 4.22, 9.786], [0.547, 7.761, 5.27]], "O": [[5.85, 1.716, 1.904], [0.507, 3.345, 2.123], [8.115, 8.726, 10.031], [3.824, 0.701, 0.596], [7.783, 1.224, 6.269], [0.347, 7.298, 0.509], [3.245, 2.103, 3.499], [6.425, 4.73, 7.276], [5.682, 10.389, 7.058], [0.874, 0.333, 8.997], [6.955, 4.577, 3.02], [5.008, 2.999, 10.176], [3.451, 1.354, 6.257], [1.419, 0.451, 2.126], [1.288, 8.261, 2.726], [4.002, 8.379, 8.45], [5.321, 8.413, 0.275], [8.758, 5.14, 1.208], [5.219, 2.645, 7.592], [6.145, 7.246, 8.277], [2.463, 6.53, 8.85], [8.386, 6.542, 6.251], [4.769, 5.38, 9.207], [0.467, 5.369, 7.16], [6.74, 3.28, 5.242], [8.351, 1.869, 3.299], [5.32, 7.904, 2.93], [2.286, 4.492, 0.704], [9.97, 2.624, 6.784], [3.614, 4.568, 3.043], [7.573, 3.801, 9.5], [3.904, 6.333, 6.857], [3.46, 0.463, 8.713], [2.243, 9.207, 6.911], [5.889, 0.651, 4.743], [8.577, 0.897, 0.767], [9.406, 4.339, 4.149], [8.836, 0.398, 8.431], [1.24, 5.738, 3.034], [1.723, 2.032, 0.101], [7.049, 9.932, 2.601], [6.05, 0.442, 9.922]], "Si": [[4.416, 6.989, 5.52], [3.164, 3.561, 4.256], [0.61, 9.773, 3.042], [5.766, 4.509, 5.761], [5.199, 1.602, 0.429], [0.452, 4.181, 3.514], [8.02, 8.769, 3.415], [4.109, 8.571, 3.797], [5.041, 7.272, 1.444], [2.254, 0.575, 9.948], [6.111, 9.655, 5.649], [2.799, 5.371, 1.93], [1.045, 9.404, 5.777], [3.64, 2.829, 6.974], [8.833, 4.723, 9.995], [7.406, 6.978, 4.925], [8.381, 0.644, 2.312], [1.505, 7.153, 3.996], [10.245, 9.879, 8.163], [9.23, 1.233, 6.838], [2.595, 0.653, 3.326], [4.281, 6.687, 8.415], [1.027, 3.407, 0.547], [7.543, 5.753, 2.11]]}}, "run_times": ["melt and quench on the learned potential PET-MAD-S 1.6 (with VASP's single points, to correct its pressure), 6 runs (97 to 100 atoms): 4,399 to 7,328 s each on 4 vCPUs (AMD EPYC).", "r²SCAN+rVV10 relaxation in VASP, 6 runs (97 to 100 atoms): 188 to 304 s each on 16 vCPUs (AMD EPYC, Intel Xeon).", "r²SCAN response to a field in VASP, 4 runs (100 atoms): 439 to 1,167 s each on 16 vCPUs (AMD EPYC, Intel Xeon).", "r²SCAN+rVV10 force constants in VASP, 4 runs (100 atoms): 307 to 360 s each on 16 vCPUs (AMD EPYC, Intel Xeon).", "r²SCAN+rVV10 elastic constants in VASP, 6 runs (97 to 100 atoms): 430 to 1,053 s each on 16 vCPUs (AMD EPYC, Intel Xeon).", "HSE06 levels in VASP, 4 runs (100 atoms): 121 to 145 s each on 16 vCPUs (AMD EPYC).", "r²SCAN optical spectrum in VASP, 4 runs (100 atoms): 274 to 569 s each on 16 vCPUs (AMD EPYC, Intel Xeon)."]}